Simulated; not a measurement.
{"formula": "Y2Zn6Sn3", "space_group": "P-62m", "property": "Bader charges", "method": {"name": "r²SCAN, with Bader's analysis of the density", "program": "our DFT code", "known_error": "In our tests on over 100 crystals, our DFT code's and VASP's mean charges of an element differed by 0.01 e in the median, and by about 0.3 e at most, in perchlorates, where our DFT code's match a calculation with all the electrons."}, "notes": ["Sites are numbered by element in the order of the structure's list, and are given only where an element's atoms differ by 0.05 e or more.", "A Bader charge is not an oxidation state: in a salt it's usually smaller, and in an alloy it also counts how the atoms share the space.", "Our own script averages the atoms' charges, and gives any maximum of the density on a bond between two like atoms of a non-metal or metalloid to those atoms.", "Electrons between the atoms, as in an electride, count as an atom's unless the density has a maximum there.", "The values leave out spin–orbit coupling.", "The remaining notes are on the crystal's structure and ground state.", "r²SCAN puts grey tin, the reference for Sn, about 0.1 eV per atom too far below white tin, the metal (against the real difference in Mehl et al., arXiv:2010.07168). So a metal's formation energy can be about 0.1 eV too high for each Sn atom, as our fit to measured intermetallics also finds, with a wide scatter. That changes its energy above the hull only where elemental Sn is a competing phase."], "values": {"mean_charges_e": {"Y": 1.6, "Zn": -0.05, "Sn": -0.97}, "charges_of_unlike_sites_e": {"Zn1": -0.14, "Zn2": 0.05}, "mean_basin_volumes_Å3": {"Y": 17.8, "Zn": 17.1, "Sn": 28.9}}, "structure": {"cell": {"a": 7.893, "c": 4.171}, "sites": [["Y", "2c", "1/3", "2/3", 0], ["Zn", "3f", 0.1823, 0, 0], ["Zn", "3g", 0.7296, 0, 0.5], ["Sn", "3g", 0.3933, 0, 0.5]], "relaxed_in": "r²SCAN", "starting_structure": "a calculated one from the Alexandria database"}, "ground_state": {"method": "r²SCAN", "program": "our DFT code", "energy_above_hull_meV_per_atom": 107, "magnetic_order": "none"}, "run_times": {"this_property": ["Our DFT code, r²SCAN single point with Bader charges (11 atoms, 588 k-points): 64 s on 4 vCPUs (Intel Xeon)."]}}